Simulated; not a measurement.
{"formula": "Nb6FeAs2", "space_group": "P-62m", "property": "orbital make-up of the electronic states", "method": {"name": "r²SCAN, with Löwdin's projections of the states", "program": "our DFT code", "known_error": "In our tests on 61 crystals, our DFT code and VASP agreed within 0.05 eV on a centre and 1 point on a share nine times in ten, but another choice of orbitals often changes a share by 10 to 60% of itself, and typically moves a centre by 0.1 eV, or by 0.3 for an early metal's d and 0.7 for a metal's p."}, "notes": ["Our DFT code projects the states on free atoms' orbitals, made orthogonal by Löwdin's method, and our own script averages over energy, so counts and shares are approximate.", "A shell's centre is the mean energy of the middle 80% of its filled states, over all its element's atoms, and its marks are the means around their 10% and 90% points. Its count includes its share of the bonds, so a formally empty shell has one too.", "Energies are from the Fermi level, and states are counted down to −12 eV, or −17 for Nb 4d, As 4s and As 4p. A shell may have gaps between its marks, so its centre is a mean and needn't be a level. Weight in a distant band can pull a mark far out, and the centre too.", "Densities of states are of both spins, and are converged to about 5%, except beside narrow peaks and in dips. Those at the Fermi level are averaged over about 0.1 eV, so beside a steep edge they take in its tail.", "The rest of the states lies in shells that aren't named, such as most elements' outer s, or in no orbital, as between the atoms. Most metals' empty p shells aren't projected on, so their neighbours' counts and shares take in part of that weight.", "The remaining notes are on the crystal's structure and ground state.", "r²SCAN puts the magnetic metals Cr, Fe and Co too low in energy beside many of their compounds, so one that has been made can seem unstable, most of all where that element is among its competing phases.", "r²SCAN can give a metal moments that are too large, or that the real one lacks, and can choose the wrong order."], "values": {"filled_shells": {"Nb 4d": {"electrons_per_atom": 4.3, "centre_eV": -2.6, "lower_mark_eV": -5.4, "upper_mark_eV": -0.7}, "Fe 3d": {"electrons_per_atom": 6.8, "centre_eV": -2.44, "lower_mark_eV": -3.6, "upper_mark_eV": -0.8}, "As 4s": {"electrons_per_atom": 1.4, "centre_eV": -12.66, "lower_mark_eV": -13.2, "upper_mark_eV": -10.0}, "As 4p": {"electrons_per_atom": 3.5, "centre_eV": -4.92, "lower_mark_eV": -6.4, "upper_mark_eV": -2.5}}, "states_at_the_fermi_level_per_eV_per_atom": 0.67, "mean_states_per_eV_per_atom_in_ranges_from_the_fermi_level": {"−1.5 to 0 eV": 0.69, "−0.3 to 0 eV": 0.51, "0 to 0.3 eV": 0.76, "0 to 1.5 eV": 0.88}, "shares_at_the_fermi_level_percent": {"Nb 4d": 77, "Fe 3d": 13, "As 4p": 4, "As 4s": 1, "the rest": 5}, "states_at_the_fermi_level_per_eV_per_atom_of_its_element": {"Nb 4d": 0.77, "Fe 3d": 0.8, "As 4s": 0.019, "As 4p": 0.13}}, "structure": {"cell": {"a": 7.075, "c": 3.44}, "sites": [["Nb", "3f", 0.413, 0, 0], ["Nb", "3g", 0.7512, 0, 0.5], ["Fe", "1a", 0, 0, 0], ["As", "2d", "1/3", "2/3", 0.5]], "relaxed_in": "r²SCAN", "starting_structure": "a calculated one from the Alexandria database"}, "ground_state": {"method": "r²SCAN", "program": "our DFT code", "energy_above_hull_meV_per_atom": 65, "magnetic_order": "antiferromagnetic"}, "notes_on_the_results": {"notes": ["Within 1.5 eV of the Fermi level the density of states, per eV and atom and averaged over about 0.1 eV, is highest (1.14) at −1.05 eV. Within 1.5 eV of the Fermi level it is lowest (0.47) at −0.45 eV."]}, "run_times": {"this_property": ["Our DFT code, r²SCAN single point with density of states (18 atoms, 180 k-points, 1,210-point k-mesh for the density of states, spin-polarised): 94 s on 16 vCPUs (AMD EPYC)."]}}